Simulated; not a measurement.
{"formula": "AgMgF4", "space_group": "P2_1/c", "property": "electric field gradients and quadrupole couplings", "method": {"name": "r²SCAN", "program": "dft", "known_error": "In our tests on 74 crystals, none a known magnet or with a U, 83 quadrupole couplings lay typically 10% from the measured ones, but small ones can be far off, and in four salts with nearly degenerate d orbitals Fe's Mössbauer splittings were mostly 1.6 to 3 times too large."}, "notes": ["The gradients are for atoms at rest. Vzz is the tensor's principal value of largest size. A coupling is the size of eQVzz/h, for the isotope's tabulated quadrupole moment Q (Stone, IAEA, INDC(NDS)-0833, 2021). A site's number counts its element's sites in the structure's order.", "The gradients are those of the magnetic state, whose order, uneven filling of the orbitals or slight distortion can give a site a gradient or an asymmetry that the structure's symmetry forbids. Where it makes a site's atoms differ, the largest is given. An NQR line leaves out the hyperfine field of that order, which would split it.", "The remaining notes are on the crystal's structure and ground state.", "r²SCAN can choose the wrong magnetic order, or give one to a crystal that really has none."], "caution": "Some of these results are doubtful; see the notes after them.", "values": {"sites": {"Ag": {"Vzz_1e21_V_per_m2": 15.9, "asymmetry": 0.89}, "Mg": {"Vzz_1e21_V_per_m2": -0.6, "asymmetry": 0.37, "Vzz_axis": "at 19° to its shortest bond (to F)", "isotope": "25Mg", "quadrupole_coupling_size_MHz": 2.89, "highest_NQR_line_MHz": 0.845}, "F1": {"Vzz_1e21_V_per_m2": 11.4, "asymmetry": 0.53}, "F2": {"Vzz_1e21_V_per_m2": -6.38, "asymmetry": 0.61}}}, "structure": {"cell": {"a": 5.632, "b": 4.866, "c": 5.714, "beta": 106.59}, "sites": [["Ag", "2a", 0, 0, 0], ["Mg", "2d", 0.5, 0, 0.5], ["F", "4e", 0.1706, 0.1674, 0.4043], ["F", "4e", 0.3703, 0.7047, 0.6823]], "relaxed_in": "r²SCAN", "starting_structure": "a calculated one from the Alexandria database"}, "ground_state": {"method": "r²SCAN", "program": "dft", "energy_above_hull_meV_per_atom": 41, "magnetic_order": "antiferromagnetic"}, "notes_on_the_results": {"notes": ["Where the asymmetry is near 1, Vzz's sign and axis say little.", "The remaining notes are on the crystal's structure and ground state.", "Without a U, the gap in r²SCAN of a compound with moments on an open d shell can be several times too narrow."]}, "run_times": {"this_property": ["r²SCAN single point with electric field gradients (24 atoms, 128 k-points, spin-polarised): 42 s on 16 vCPUs (AMD EPYC)."]}}